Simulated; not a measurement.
{"formula": "AgCd2GaS4", "space_group": "I-42m", "property": "point defect", "of": {"defect": "Li on Cd's site"}, "method": {"name": "HSE06 supercell at one k-point, with the atoms held where r²SCAN left them after a search in PBEsol, and corrected for its size", "program": "VASP 6.6.1, with our DFT code for the band gap and the permittivities, and pydefect 0.10.1 for the correction", "known_error": "Only two deep acceptors' levels were checked, which were 0.06 and 0.13 eV deeper than measured; it binds localised holes less deeply than our study in r²SCAN, by up to 2 eV in the widest gaps."}, "notes": ["Charges from +1 to −1 were calculated, in a supercell of 48 atoms whose images lie 10.7 Å apart. There, at one mean-value k-point, away from Γ, VASP relaxed nine defect structures with PBEsol, and then, with r²SCAN, the best at each charge that the defect held. A relaxation stops, often at its first step in the second functional, once it is predicted to gain under 4 meV more in the first or 8 meV in the second, and that gain is counted. One that runs out of steps may have up to 50 meV left. The size correction (after Kumagai and Oba) uses a static permittivity of 9.0 to 9.2 by axis.", "This Li has no valence electron left to give once the defect's charge is −1, so at +1 the further holes are on the host's atoms. Only the nearest neighbours are listed, so longer bonds may be left out.", "The remaining notes are on the crystal's structure and ground state.", "r²SCAN puts Cu's and Ag's filled d levels too high, so such a compound's gap is typically 0.6 to 1.1 eV too narrow, and can close."], "caution": "Some of these results are doubtful; see the notes after them.", "structure": {"cell": {"a": 5.829, "c": 11.036}, "sites": [["Ag", "2a", 0, 0, 0], ["Cd", "4d", 0, 0.5, 0.25], ["Ga", "2b", 0, 0, 0.5], ["S", "8i", 0.2292, 0.2292, 0.3834]], "relaxed_in": "r²SCAN", "starting_structure": "a calculated one from the Alexandria database"}, "values": {"host_band_gap_eV": 2.1, "stable_charges": null, "transition_levels": [{"charges": "+1/0", "above_valence_band_eV": null, "below_conduction_band_eV": null}, {"charges": "0/-1", "above_valence_band_eV": null, "below_conduction_band_eV": null}]}, "ground_state": {"method": "r²SCAN", "program": "our DFT code", "energy_above_hull_meV_per_atom": 1, "magnetic_order": "none"}, "notes_on_the_results": {"notes": ["VASP then ran HSE06 on four of the defect's structures and on the perfect cell, with the atoms held. Those are the states that were stable in r²SCAN or might become so, and the hybrid hasn't tested any other charge. The valence-band top is the perfect cell's highest level, moved by r²SCAN's step from its k-point to the true top, and the gap of 2.1 eV is HSE06's by our DFT code.", "As the Fermi level rises through the gap, the defect's charge seems to go from +1 to 0, then −1. (+1/0) isn't settled: at a charge of 0, the study in r²SCAN, with self-interaction taken out, traps its hole, and the hybrid binds it less than that study does, and by under 0.6 eV if at all, on a structure from that study. The charge of +1 may not be stable at all, since the state at a charge of 0 may lie lower. (0/−1) isn't settled: at a charge of 0, the study in r²SCAN, with self-interaction taken out, traps its hole, and the hybrid binds it less than that study does, and by under 0.6 eV if at all, on a structure from that study. Whatever that state's energy, the charges +1 and −1 cross 0.14 eV above the valence-band top and 1.96 eV below the conduction-band bottom, so the acceptor level is at least that deep.", "Counting from the valence-band top, the study from r²SCAN's energies, in the same gap, has (0/−1) at 0.45 eV. That study's energy at a charge of 0 isn't plain r²SCAN's, whose self-interaction tends to spread a carrier. The trapped hole's energy is taken from its orbital, as calculated in the same structure without that carrier.", "At a charge of −1, it has 4 S at 2.45 Å, where Cd had 4 S at 2.54 Å. At a charge of +1, it has 4 S at 2.32 to 2.45 Å, where Cd had 4 S at 2.54 Å, and lies 0.5 Å off the site, and 2 S atoms have moved 1.0 to 1.1 Å off their sites, and two S have formed a bond of 2.12 Å.", "With self-interaction taken out, the study in r²SCAN traps a hole 0.45 eV from the valence-band top, at a charge of 0. Methods can differ by half an eV or more on such a carrier, even on one structure.", "These further numbers aren't settled. A state at a charge of 0 isn't counted, since a carrier is bound less than in r²SCAN with its self-interaction taken out. If it is counted, then by HSE06's own states, at +1, 0 and −1, (+1/0) lies 0.02 eV above the valence-band top, and (0/−1) lies 0.26 eV above the valence-band top.", "No starting structure put a second hole into the first one's distortion, so a state with two may lie lower than any here, which would deepen its level or add one.", "Another form of this crystal is 2 meV per atom lower, so this one may be unstable to a distortion that this supercell can't hold."]}, "run_times": {"this_property": ["Our DFT code, r²SCAN single point (8 atoms, 75 k-points): 6 s on 4 vCPUs (AMD EPYC).", "Our DFT code, HSE06 single point with band energies (8 atoms, 75 k-points, bands at 2 k-points): 48 s on 16 vCPUs (AMD EPYC).", "Our DFT code, r²SCAN single point with band energies (8 atoms, 5×5×5 k-mesh, bands at 4 k-points): 8 s on 4 vCPUs (AMD EPYC).", "Our DFT code, r²SCAN DFPT Γ-point phonons, permittivity and Born charges with their ground state (8 atoms, 147 k-points, further k-points of its own for the field's response): 43 s on 16 vCPUs (AMD EPYC).", "pydefect, finite-size charge corrections, 14 runs: 2 to 3 s each on 4 vCPUs (AMD EPYC), summing to 30 s.", "Its runs, timed or not, include those on the perfect crystal, and the semilocal search for the defect's structures."]}}